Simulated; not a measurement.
{"formula": "Cs2SnBr2F4", "space_group": "I4/mmm", "property": "Mössbauer parameters", "of": {"nucleus": "119Sn"}, "method": {"name": "r²SCAN+rVV10", "program": "dft", "known_error": "In our tests its isomer shifts missed 27 measured ones by 0.12 mm/s on average, and its splittings were typically a quarter off, and too large for tin(II)."}, "notes": ["The parameters are for atoms at rest. Velocities are for the γ ray of 23.87 keV. The splitting has the sign of eQVzz, for the excited level's tabulated quadrupole moment Q of −132 mb (Stone, IAEA, INDC(NDS)-0833, 2021).", "The isomer shift is against CaSnO₃ or SnO₂, from the density at the nucleus by a straight line that is fitted to the measured shifts of 27 sites. How well it ranks similar crystals hasn't been tested.", "Spin–orbit coupling is left out, which can move the gradients at and beside Sn. In our tests it moved some heavy elements' by next to nothing, and Bi's in Bi₂Se₃ by over half.", "The remaining notes are on the crystal's structure and ground state.", "The gap of a halide in r²SCAN+rVV10 is typically 25 to 35% too narrow, by our tests.", "With spin–orbit coupling a gap in r²SCAN+rVV10 is usually too narrow, so it needn't be nearer the real one than the gap without."], "values": {"sites": {"Sn": {"isomer_shift_mm_per_s": 0.21, "quadrupole_splitting_mm_per_s": -0.19, "Vzz_1e21_V_per_m2": 2.32, "asymmetry": 0, "Vzz_axis": "along c"}}}, "structure": {"cell": {"a": 7.182, "c": 8.587}, "sites": [["Cs", "4d", 0, 0.5, 0.25], ["Sn", "2a", 0, 0, 0], ["Br", "4e", 0, 0, 0.2986], ["F", "8h", 0.1959, 0.1959, 0]], "relaxed_in": "r²SCAN+rVV10", "starting_structure": "a calculated one from the Alexandria database"}, "ground_state": {"method": "r²SCAN+rVV10", "program": "dft", "energy_above_hull_meV_per_atom": 45, "magnetic_order": "none"}, "notes_on_the_results": {"notes": ["By Löwdin's projections, Sn's valence shell holds 0.86 s and 1.45 p electrons, of which the p orbital along the axis of Vzz holds 0.60 electrons, and the two across it 0.43 each on average. These counts move charge from anions to cations, so they compare only between sites with like neighbours, and to about 0.03 electron. In our tests an imbalance of under 0.2 electron followed the gradient poorly. In a few test crystals an s electron was worth about +3.6 mm/s of shift, and a p electron −0.4."]}, "run_times": {"this_property": ["r²SCAN+rVV10 single point with electric field gradients (9 atoms, 192 k-points): 16 s on 4 vCPUs (Intel Xeon).", "r²SCAN+rVV10 single point (9 atoms, 192 k-points): 24 s on 4 vCPUs (Intel Xeon).", "Together these used 2.7 vCPU-minutes."]}}